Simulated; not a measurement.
{"formula": "Mn2FeI6", "space_group": "C2/m", "property": "relaxed structure and formation energy", "method": {"name": "r²SCAN+U+rVV10 (U = 1.7 eV on Mn and 2.5 eV on Fe)", "program": "our DFT code", "known_error": "On oxides and halides with a U in our tests, it missed measured formation enthalpies by 0.03 eV per atom and volumes by 2% on average. Its competing phases and elements may have used any of our builds. Put on one zero, their energies agreed within 0.13 meV per atom in nine of ten, but about one magnetic run in fifty ended in another state."}, "notes": ["A learned potential took the relaxation's first steps, and DFT finished it. No distortion of lower symmetry was looked for, except any that an order of spins or orbitals brings, so the crystal may be unstable against one.", "The values with spin–orbit coupling rest on a further run, with no atom moved and the spins started along c. All the others leave it out. In our tests on six compounds, our DFT code and VASP differed by 0.01 eV per atom on average in the coupling's effect on the formation energy.", "The hull is built from a list of measured and predicted phases of these elements, in the same method. Most of those were relaxed by a learned potential and then loosely by DFT, which in a few left the potential's cell as it was.", "The energies of the metals with a U, and of O₂, F₂ and Cl₂, each have a shift that is fitted to measured formation enthalpies.", "A label such as I1 counts that element's sites, in the structure's order.", "The formation energy is relative to Mn's fitted energy, Fe's fitted energy and solid I₂.", "Our list of phases has no other structure of this formula, so none was compared.", "Its gap is called direct or indirect in the zone of the magnetic cell, which is twice as large as the crystal's primitive cell and folds its bands.", "In our tests on five chlorides and bromides, the gap in r²SCAN with a U was up to 1.5 eV too narrow.", "With spin–orbit coupling a gap in r²SCAN+U+rVV10 is usually too narrow, so it needn't be nearer the real one than the gap without.", "r²SCAN+U+rVV10 can choose the wrong magnetic order, or give one to a crystal that really has none.", "With a U, an order of the d orbitals can distort a crystal far more than it really does."], "caution": "Some of these results are doubtful; see the notes after them.", "values": {"formation_energy_eV_per_atom": -0.708, "energy_above_hull_meV_per_atom": 1, "band_gap_eV": 2.37, "gap_is_direct": false, "least_direct_gap_eV": 2.45, "density_g_per_cm3": 5.12, "volume_Å3_per_atom": 33.41, "magnetic_order": "antiferromagnetic", "kind_of_order_is_decided_in_this_method": true, "net_moment_μB_per_formula_unit": 0.0, "formation_energy_with_spin_orbit_eV_per_atom": -0.69, "band_gap_with_spin_orbit_eV": 2.21, "dimensions_of_bonding": 2, "is_polar": false, "nearest_neighbours_Å": {"Fe–I": 2.84, "Mn–I": 2.9}, "neighbours": {"Mn": "6 I (4 at 2.90 and 2 at 2.93 Å) [MnI₆ octahedron]", "Fe": "6 I (2 at 2.84 and 4 at 2.88 Å) [FeI₆ octahedron]", "I1": "1 Fe at 2.84 Å and 2 Mn at 2.93 Å", "I2": "1 Fe at 2.88 Å and 2 Mn at 2.90 Å"}, "lowest_mixture_of_other_formulas": [{"formula": "MnI2", "space_group": "P-3m1", "share_of_atoms": 0.667, "formation_energy_eV_per_atom": -0.848, "structure_is_from": "the Materials Project"}, {"formula": "FeI2", "space_group": "C2/m", "share_of_atoms": 0.333, "formation_energy_eV_per_atom": -0.431, "structure_is_from": "the Materials Project"}], "energy_above_that_mixture_meV_per_atom": 1}, "structure": {"cell": {"a": 7.095, "b": 12.411, "c": 6.83, "beta": 90.18}, "sites": [["Mn", "4g", 0, 0.3314, 0], ["Fe", "2a", 0, 0, 0], ["I", "4i", 0.327, 0, 0.2406], ["I", "8j", 0.1644, 0.1647, 0.7571]], "relaxed_in": "r²SCAN+U+rVV10 (U = 1.7 eV on Mn and 2.5 eV on Fe)", "before_relaxation": {"source": "a calculated one from the Alexandria database", "space_group": "P-31m", "cell": {"a": 7.136, "c": 7.353}, "sites": [["Mn", "2c", "1/3", "2/3", 0], ["Fe", "1a", 0, 0, 0], ["I", "6k", 0.3273, 0, 0.2224]]}}, "notes_on_the_results": {"notes": ["The crystal's structure is within 0.1 Å of space group P-31m.", "The crystal's relaxation began in space group P-31m with 9 atoms in the primitive cell, and didn't keep that symmetry.", "Through its 6 I, Mn shares edges with 3 Mn and 3 Fe. Through its 6 I, Fe shares edges with 6 Mn.", "The strongest bonds, judged by their lengths, form layers, and the shortest contact between those is I–I at 4.21 Å.", "Occupations of the d shells' natural orbitals, out of 1 for each spin, with U = 2.5 eV on Fe and 1.7 eV on Mn: Mn, majority 1.00 × 5 and minority 0.11 × 2, 0.02 × 3; Fe, majority 1.00 × 5 and minority 0.99, 0.19, 0.10, 0.02 × 2.", "The electrons with a U may settle in several states, and this is the lowest that a search found in this cell. The orbitals with a U have less symmetry than the starting structure, and the atoms were free to follow.", "Its band edges weren't searched for again with spin–orbit coupling, so its gap with that may be too wide."]}, "run_times": {"relaxation_and_ground_state": ["The learned potential PET-OMat, first guess at the structure, which DFT may not use (9 atoms): 9 s on 4 vCPUs (AMD EPYC).", "Our DFT code, r²SCAN+U+rVV10 single point (9 atoms, 48 k-points, spin-polarised): 70 s on 4 vCPUs (Intel Xeon).", "Our DFT code, r²SCAN+U+rVV10 single point (18 atoms, 24 k-points, spin-polarised, light settings): 12 s on 16 vCPUs (AMD EPYC).", "Our DFT code, r²SCAN+U+rVV10 search for the lowest filling of the orbitals, 3 runs (spin-polarised, light settings): from 2.6 min (9 atoms, 8 k-points) to 14 min (9 atoms, 2×2×2 k-mesh) on 4 vCPUs (Intel Xeon), summing to 29 min.", "Our DFT code, r²SCAN+U+rVV10 single point, 17 runs (9 atoms, spin-polarised): from 21 s (32 k-points, light settings) to 79 s (96 k-points, light settings) on 4 vCPUs (Intel Xeon), summing to 12 min.", "Our DFT code, r²SCAN+U+rVV10 single point, 14 runs (18 atoms, spin-polarised, light settings): from 5 s (16 k-points) to 82 s (24 k-points) on 16 vCPUs, summing to 5.2 min.", "Our DFT code, r²SCAN+U+rVV10 relaxation, 7 runs (spin-polarised): from 21 s (9 atoms, 128 k-points, 2 steps) to 8.7 min (18 atoms, 64 k-points, 5 steps) on 16 vCPUs, summing to 11 min.", "Our DFT code, r²SCAN+U+rVV10 single point with band energies, 4 runs (18 atoms, spin-polarised): from 27 s (12 k-points, bands at 14 k-points) to 1.7 min (64 k-points, bands at 83 k-points) on 16 vCPUs, summing to 4.0 min.", "Our DFT code, r²SCAN+U+rVV10+SOC single point with band energies (18 atoms, 12 k-points, bands at 14 k-points): 50 s on 16 vCPUs (AMD EPYC).", "Together these used 8.6 vCPU-hours."]}}